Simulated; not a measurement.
{"formula": "Cs3WCl2F6", "space_group": "C2/m", "property": "effective masses", "method": {"name": "r²SCAN+U without spin–orbit coupling or phonons, as the bare bands' conductivity masses, averaged over each edge's carriers at 300 K", "program": "The DFT code and BoltzTraP2 26.3.1"}, "notes": ["A carrier's mass is the harmonic mean over directions.", "The distance to the next band is the least at one k-point, among the states within 0.1 eV of the edge.", "A density-of-states mass is that of one band with both spins which would hold as many carriers.", "Spin–orbit coupling on its heavy atoms can change the masses markedly.", "The moments are held in their order, which a real crystal may have lost at 300 K. Another order, even of nearly the same energy, can halve or double a heavy mass.", "Values are capped at 50 mₑ. A heavier mass is only rough, and the interpolation's noise can make it far too light.", "These masses can depend strongly on the U, and with the same U two codes differed by a quarter in one of our tests. Real carriers in such a crystal may hop as small polarons, which are left out.", "Coordinates of k are in the reciprocal axes of the conventional cell.", "The remaining notes are on the crystal's structure and ground state.", "The gap in r²SCAN+U may be too narrow, but a U on Mo or W can also open a gap in a crystal that is really a metal.", "The magnetic orders were compared without spin–orbit coupling, which is strong on W, and can change which is lowest.", "r²SCAN+U can choose the wrong magnetic order, or give one to a crystal that really has none.", "A U can give moments to a compound with one d electron that really has none, as it does the metal SrVO₃, and VO₂, whose ions really pair."], "caution": "Some of these results are doubtful; see the notes after them.", "structure": {"cell": {"a": 16.821, "b": 8.341, "c": 5.092, "beta": 90.69}, "sites": [["Cs", "2a", 0, 0, 0], ["Cs", "4f", 0.25, 0.25, 0.5], ["W", "2d", 0, 0.5, 0.5], ["Cl", "4i", 0.1956, 0, 0.9935], ["F", "4i", 0.3939, 0, 0.364], ["F", "8j", 0.035, 0.3316, 0.2772]], "relaxed_in": "r²SCAN+U (U = 3 eV on W)", "starting_structure": "a calculated one from the Alexandria database"}, "values": {"electron_mass_mₑ": "over 50", "electron_masses_by_direction_mₑ": {"along c": 30, "along b": "over 50", "along a": "over 50"}, "electron_density_of_states_mass_mₑ": 17, "effective_density_of_conduction_states_at_300_K_per_cm3": 1.7e+21, "conduction_bottom_at": "zone-boundary point k = (0.5, 0.5, −0.5)", "distance_to_the_next_conduction_band_of_its_spin_eV": 0.0, "distance_to_the_conduction_bottom_of_the_other_spin_eV": 0.44, "hole_mass_mₑ": "over 50", "hole_masses_by_direction_mₑ": {"along c": 42, "along a": "over 50", "along b": "over 50"}, "hole_density_of_states_mass_mₑ": 12, "effective_density_of_valence_states_at_300_K_per_cm3": 1.1e+21, "valence_top_at": "zone-boundary point k = (1, 0, −0.5)", "distance_to_the_next_valence_band_of_its_spin_eV": 0.57, "distance_to_the_valence_top_of_the_other_spin_eV": 0.63}, "ground_state": {"method": "r²SCAN+U", "program": "dft", "energy_above_hull_meV_per_atom": 52, "magnetic_order": "ferromagnetic", "kind_of_order_is_decided_in_this_method": false}, "notes_on_the_results": {"notes": ["Electrons, whose edge lies at the zone-boundary point k = (0.5, 0.5, −0.5): 29.8 mₑ along c, 120 along b and 190 along a, with a harmonic mean of 63. Their density-of-states mass, that of one band with both spins which would hold as many carriers as all their valleys do, is 16.9 mₑ. At the edge's own wavevector, the next band of its spin lies 0.01 eV higher. Among the states within 0.1 eV of the edge, that vertical distance falls to zero. The other spin's edge lies about 0.44 eV higher.", "Holes, whose edge lies at the zone-boundary point k = (1, 0, −0.5): 42.5 mₑ along c, 160 along a and 580 along b, with a harmonic mean of 95. Their density-of-states mass, that of one band with both spins which would hold as many carriers as all their valleys do, is 12.1 mₑ. At the edge's own wavevector, the next band of its spin lies 0.63 eV lower. Among the states within 0.1 eV of the edge, that vertical distance falls to about 0.57 eV. The other spin's edge lies about 0.63 eV lower.", "The remaining notes are on the crystal's structure and ground state.", "The magnetic order is undecided, since the lowest states are too close to rank with confidence."], "on_the_method": {"known_error": "We have no test on magnets or on bands as narrow as its electrons' and holes', whose masses depend strongly on the functional and the U, and whose real carriers often hop as small polarons."}}, "run_times": {"this_property": ["r²SCAN+U single point with band energies, 4 runs (12 atoms, 120 k-points, spin-polarised): from 30 s (bands at 36 k-points) to 90 s (bands at 320 k-points) on 16 vCPUs (Intel Xeon), summing to 3.5 min.", "BoltzTraP2, band interpolation and Boltzmann transport (12 atoms, 5 bands, 48 irreducible k-points): 3 s on 4 vCPUs (AMD EPYC).", "Together these used 57 vCPU-minutes."]}}